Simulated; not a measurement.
{"formula": "NH4V(NH3)O(PO4)", "space_group": "P2_1", "property": "Bader charges", "method": {"name": "r²SCAN+U+rVV10 (U = 1 eV on V), with Bader's analysis of the density", "program": "our DFT code", "known_error": "In our tests on over 100 crystals, our DFT code's and VASP's mean charges of an element differed by 0.01 e in the median, and by about 0.3 e at most, in perchlorates, where our DFT code's match a calculation with all the electrons."}, "notes": ["Sites are numbered by element in the order of the structure's list, and are given only where an element's atoms differ by 0.05 e or more.", "A Bader charge is not an oxidation state: in a salt it's usually smaller, and in an alloy it also counts how the atoms share the space.", "Our own script averages the atoms' charges, and gives any maximum of the density on a bond between two like atoms of a non-metal or metalloid to those atoms.", "The remaining notes are on the crystal's structure and ground state.", "r²SCAN+U+rVV10 can choose the wrong magnetic order, or give one to a crystal that really has none.", "A U can give moments to a compound with one d electron that really has none, as it does the metal SrVO₃, and VO₂, whose ions really pair."], "caution": "The crystal's structure or ground state is in some doubt; see the notes after the results.", "structure": {"cell": {"a": 6.727, "b": 4.869, "c": 8.317, "beta": 90.2}, "sites": [["V", "2a", 0.1472, 0, 0.3364], ["P", "2a", 0.1293, 0.9547, 0.7242], ["O", "2a", 0.0323, 0.2818, 0.1894], ["O", "2a", 0.0782, 0.2606, 0.7258], ["O", "2a", 0.1215, 0.8321, 0.5499], ["O", "2a", 0.3283, 0.8575, 0.245], ["O", "2a", 0.3334, 0.9151, 0.7991], ["N", "2a", 0.3351, 0.3103, 0.4396], ["N", "2a", 0.3333, 0.4347, 0.9837], ["H", "2a", 0.2052, 0.4074, 0.0502], ["H", "2a", 0.2607, 0.4808, 0.4775], ["H", "2a", 0.3243, 0.6134, 0.9163], ["H", "2a", 0.3479, 0.2727, 0.9058], ["H", "2a", 0.437, 0.3674, 0.3546], ["H", "2a", 0.4135, 0.2435, 0.537], ["H", "2a", 0.4523, 0.4432, 0.0611]], "relaxed_in": "r²SCAN+U+rVV10 (U = 1 eV on V)", "starting_structure": "a calculated one from the Materials Project"}, "values": {"mean_charges_e": {"V": 2.12, "P": 3.87, "O": -1.38, "N": -1.2, "H": 0.48}, "charges_of_unlike_sites_e": {"O1": -1.49, "O2": -1.51, "O3": -1.51, "O4": -0.87, "O5": -1.54, "H1": 0.52, "H2": 0.45, "H3": 0.52, "H4": 0.49, "H5": 0.46, "H6": 0.41, "H7": 0.49}, "mean_basin_volumes_Å3": {"V": 7.8, "P": 2.8, "O": 15.8, "N": 14.3, "H": 2.6}}, "ground_state": {"method": "r²SCAN+U+rVV10", "program": "our DFT code", "energy_above_hull_meV_per_atom": 0, "magnetic_order": "ferromagnetic", "kind_of_order_is_decided_in_this_method": false}, "notes_on_the_results": {"notes": ["The remaining notes are on the crystal's structure and ground state.", "The magnetic order is undecided, since the lowest states are too close to rank with confidence."]}, "run_times": {"this_property": ["Our DFT code, r²SCAN+U+rVV10 single point with Bader charges (32 atoms, 168 k-points, spin-polarised): 62 s on 16 vCPUs (AMD EPYC)."]}}